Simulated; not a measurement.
{"formula": "Ba2IrAgZn6", "space_group": "Fm-3m", "property": "electric field gradients and quadrupole couplings", "method": {"name": "r²SCAN", "program": "dft", "known_error": "In our tests on 74 crystals, 83 quadrupole couplings of various elements lay typically 10% from the measured ones, and within 25% four times in five, though small ones can be far off."}, "notes": ["The gradients are for atoms at rest. Vzz is the tensor's principal value of largest size. A coupling is the size of eQVzz/h, for the isotope's tabulated quadrupole moment Q (Stone, IAEA, INDC(NDS)-0833, 2021).", "Spin–orbit coupling is left out, which can move the gradients at and beside Ir. In our tests it moved some heavy elements' by next to nothing, and Bi's in Bi₂Se₃ by over half."], "structure": {"cell": {"a": 9.833}, "sites": [["Ba", "8c", 0.25, 0.25, 0.25], ["Ir", "4a", 0, 0, 0], ["Ag", "4b", 0.5, 0.5, 0.5], ["Zn", "24e", 0.2458, 0, 0]], "relaxed_in": "r²SCAN", "starting_structure": "a calculated one from the Alexandria database"}, "values": {"sites": {"Ba": {"Vzz_1e21_V_per_m2": 0.0}, "Ir": {"Vzz_1e21_V_per_m2": 0.0}, "Ag": {"Vzz_1e21_V_per_m2": 0.0}, "Zn": {"Vzz_1e21_V_per_m2": -13.0, "asymmetry": 0.0, "Vzz_axis": "along ⟨100⟩ (along its bonds to Ag and Ir)", "isotope": "67Zn", "quadrupole_coupling_size_MHz": 38.4, "highest_NQR_line_MHz": 11.5}}}, "ground_state": {"method": "r²SCAN", "program": "dft", "energy_above_hull_meV_per_atom": 94, "magnetic_order": "none"}, "notes_on_the_results": {"notes": ["Among the atoms of Zn, Vzz lies along 3 different directions."]}, "run_times": {"this_property": ["r²SCAN single point with electric field gradients (10 atoms, 12×12×12 k-mesh): 7 s on 16 vCPUs (AMD EPYC).", "r²SCAN single point with electric field gradients (10 atoms, 9×9×9 k-mesh): 39 s on 4 vCPUs (Intel Xeon).", "Together these used 4.5 vCPU-minutes."]}}